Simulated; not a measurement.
{"formula": "SrGdCuTeSe2", "space_group": "Cmcm", "property": "Bader charges", "method": {"name": "r²SCAN+rVV10, with Bader's analysis of the density", "program": "our DFT code", "known_error": "In our tests on over 100 crystals, our DFT code's and VASP's mean charges of an element differed by 0.01 e in the median, and by about 0.3 e at most, in perchlorates, where our DFT code's match a calculation with all the electrons."}, "notes": ["A Bader charge is not an oxidation state: in a salt it's usually smaller, and in an alloy it also counts how the atoms share the space.", "Our own script averages the atoms' charges, and gives any maximum of the density on a bond between two like atoms of a non-metal or metalloid to those atoms.", "The values leave out spin–orbit coupling.", "The remaining notes are on the crystal's structure and ground state.", "Without spin–orbit coupling, a narrow gap in r²SCAN+rVV10 of a compound of Sb, Te, Hg or Tl can be too wide as well as too narrow.", "r²SCAN+rVV10 can choose the wrong magnetic order, or give one to a crystal that really has none."], "caution": "The crystal's structure or ground state is in some doubt; see the notes after the results.", "structure": {"cell": {"a": 4.147, "b": 13.925, "c": 11.19}, "sites": [["Sr", "4c", 0, 0.2256, 0.25], ["Gd", "4a", 0, 0, 0], ["Cu", "4c", 0, 0.5259, 0.25], ["Te", "4c", 0, 0.9099, 0.25], ["Se", "8f", 0, 0.3683, 0.5745]], "relaxed_in": "r²SCAN+rVV10", "starting_structure": "a calculated one from the Open Quantum Materials Database"}, "values": {"mean_charges_e": {"Sr": 1.51, "Gd": 1.81, "Cu": 0.19, "Te": -1.07, "Se": -1.22}, "mean_basin_volumes_Å3": {"Sr": 20.0, "Gd": 17.5, "Cu": 15.1, "Te": 39.0, "Se": 35.0}}, "ground_state": {"method": "r²SCAN+rVV10", "program": "our DFT code", "energy_above_hull_meV_per_atom": 23, "magnetic_order": "antiferromagnetic", "kind_of_order_is_decided_in_this_method": false}, "notes_on_the_results": {"notes": ["The remaining notes are on the crystal's structure and ground state.", "The magnetic order is undecided, since the lowest states are too close to rank with confidence.", "The gap depends on the order: in r²SCAN+rVV10 and on the same k-points, another state, with a net moment of 7.0 μB per formula unit, has a gap that is 0.26 eV narrower."]}, "run_times": {"this_property": ["Our DFT code, r²SCAN+rVV10 single point with Bader charges (24 atoms, 72 k-points, spin-polarised): 2.5 min on 16 vCPUs (Intel Xeon)."]}}